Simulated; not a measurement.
{"material": "amorphous SiO₂/largely crystalline HfO₂ with an oxide layer of 75% Sc and 25% Be", "family": "dipole layers between amorphous silica and largely crystalline hafnia", "design": {"dopant": "Be", "codopant": "Sc", "share": 75}, "added_cations_1e14_per_cm2": {"Be": 1.81, "Sc": 5.44}, "method": "Learned potentials made this structure. NEP89 quenched the two films, and PET-MAD relaxed them, and then, with every mass set to 25 u, melted the middle of the stack at 5000 K, held it at 3200 K for 4.5 ps, cooled it to 1400 K in 9 ps and then to 100 K, and relaxed it. r²SCAN at 500 eV (PAW, Γ point, dipole correction) then relaxed it for up to 12 steps, towards 0.12 eV/Å. Atoms tagged 0 stayed where the potentials put them, and those tagged 2 moved as one body. The undoped stacks' and crystalline oxides' values were calculated beforehand in the DFT code, with the same PAW files. A threshold shift is the vacuum step of a blank, which is the same stack with a layer of HfO₂, less this stack's.", "check_against_measurements": "This method missed its check: for six elements, differences between mean shifts were 0.32 V off, where 0.25 was allowed and predicting no change gives 0.44. That supports a large change's direction, and not its size. The other quantities are unchecked. No measured shift was compared for Be. Measured with Sc alone, in other stacks: −0.05 V for a whole film of its oxide, with fixed charge taken out (Adachi et al., ECS Transactions 11(4), 157, 2007).", "limits": "There is no silicon channel, gate metal or fixed charge, and the layer was put at the interface by hand. The potentials have no explicit long-range electrostatics. PET-MAD's energies favour large dipoles more than r²SCAN's do, so it probably exaggerates differences between layers. The slab's free faces can set its gap. The melt's height is fixed by an assumed volume for each oxide, which the added thickness mostly repeats.", "note": "This is one small glass. Its step scatters from glass to glass by 0.6 to 1.2 V, depending on the layer, so only the mean of many is a prediction. A state's shares are as the DFT code divides it among the atoms, and another division would give other shares.", "zero_of_the_shifts": "The blank only adds HfO₂ to HfO₂, which should shift nothing, yet its vacuum step lies 0.26 ± 0.05 V from that of the stack with no layer, for an unknown cause. So the zero of these shifts is unsure by about that much, and those from the blank were mostly more negative than the measured ones. This layer's mean shift is negative from the blank and positive from the stack with no layer, so the calculation doesn't show which way it moves a threshold.", "threshold_shift_of_all_cells_V": {"mean": -0.103, "standard_error": 0.061, "cells": 128, "mean_from_the_stack_with_no_layer": 0.162}, "r2SCAN": {"vacuum_step_hafnia_less_silica_eV": -1.2, "slab_gap_eV": 3.685, "highest_filled_state_shares": {"Si": 0.01, "O": 0.94, "Hf": 0.02, "Sc": 0.03, "Be": 0.0}, "lowest_empty_state_shares": {"Si": 0.0, "O": 0.4, "Hf": 0.59, "Sc": 0.01, "Be": 0.0}, "threshold_shift_V": -0.273, "largest_force_left_eV_per_angstrom": 0.033, "dopants": {"Be": {"effective_coordination_number": 3.92, "oxygen_bond_angstrom": 1.663, "share_of_its_oxygens_on_Si": 0.38, "share_of_its_oxygens_on_Hf": 0.62}, "Sc": {"effective_coordination_number": 4.55, "oxygen_bond_angstrom": 2.088, "share_of_its_oxygens_on_Si": 0.42, "share_of_its_oxygens_on_Hf": 0.62}}, "Si_O_Si_bridges": 43, "oxygens_on_one_Si": 11, "O_O_bonds": 0}, "structure_from_the_learned_potentials": {"cell_angstrom": [10.5, 10.5, 28.0], "elements": "Si Si O O O O O Si O O Si O O O Si O O O Si O O Si Si O O O O Si O O O O Si O Si O Si O Si O O O O O Si O Si Si Si O O Si Si O O O O O O Si O O O O O Si O Si Si O Si O O O O Hf O Hf Hf Hf O O O O O O Hf Hf Hf O O O Hf Hf Hf O O O O O Hf O O O O Hf Hf O O Hf O Hf O O O Hf Hf O O O Hf Hf O O Hf O Hf Hf O Hf O Hf O O O O O O O O O O O O O Sc Sc Sc Sc O O Sc O O Be O O Be O O Sc O O", "tags": "0001110101000000110010010001101100011110110111111000000001011011000101102221221221121121121221121121222211112222121212121211112221221111111122221111111111111111111", "positions_angstrom": [[7.484, 8.54, 6.055], [7.099, 0.85, 6.043], [1.597, 6.34, 5.712], [3.114, 7.6, 17.458], [5.255, 4.824, 11.936], [0.368, 10.187, 11.491], [4.735, 9.194, 8.721], [1.233, 9.572, 12.726], [6.748, 2.186, 5.177], [8.284, 0.284, 11.924], [2.865, 2.581, 6.18], [6.34, 3.605, 7.288], [8.898, 7.745, 6.102], [1.711, 3.65, 5.743], [1.023, 4.974, 6.354], [5.766, 0.5, 6.943], [3.486, 6.457, 11.414], [9.769, 2.078, 11.089], [5.43, 6.338, 5.818], [4.28, 2.982, 5.54], [6.283, 2.479, 11.094], [6.027, 9.98, 8.194], [9.657, 0.68, 7.874], [8.749, 3.133, 14.222], [5.428, 6.012, 7.434], [2.886, 7.628, 7.669], [1.308, 4.886, 7.956], [3.644, 4.827, 11.477], [1.227, 6.411, 10.257], [9.919, 5.189, 6.162], [6.407, 0.367, 9.513], [6.048, 7.514, 15.228], [6.574, 5.019, 8.07], [10.076, 2.051, 8.668], [5.82, 3.424, 5.747], [1.62, 2.68, 10.057], [5.459, 1.139, 10.594], [4.655, 10.198, 14.555], [2.212, 7.41, 11.044], [6.456, 7.503, 5.389], [4.063, 1.575, 9.911], [10.106, 4.496, 9.772], [7.07, 8.876, 7.603], [1.503, 7.988, 12.353], [6.54, 4.112, 11.162], [6.592, 4.758, 9.668], [7.762, 6.901, 14.983], [4.294, 9.922, 12.987], [9.53, 0.402, 10.919], [3.097, 2.569, 7.779], [2.08, 8.963, 5.583], [1.762, 10.338, 6.414], [2.645, 7.499, 6.065], [8.332, 1.097, 7.063], [2.472, 10.2, 7.857], [7.482, 9.965, 5.243], [10.321, 6.966, 8.113], [2.618, 8.636, 10.071], [4.007, 6.961, 5.375], [0.456, 5.722, 9.059], [2.724, 10.23, 12.734], [2.395, 1.121, 5.659], [9.395, 10.36, 9.314], [3.652, 4.154, 9.996], [0.201, 0.15, 6.743], [9.241, 6.435, 6.992], [7.943, 5.784, 7.683], [0.027, 2.912, 9.918], [3.154, 8.936, 8.591], [0.487, 9.723, 14.12], [3.078, 2.743, 9.388], [5.884, 4.93, 5.091], [5.695, 4.169, 20.893], [5.697, 7.67, 20.886], [8.223, 0.676, 21.087], [4.076, 7.556, 19.16], [8.22, 7.674, 21.084], [4.439, 0.67, 22.47], [3.814, 0.946, 18.994], [9.688, 4.172, 22.482], [2.969, 7.666, 21.077], [8.144, 6.734, 16.636], [4.318, 2.923, 18.891], [0.448, 0.682, 20.889], [9.142, 5.821, 14.652], [2.067, 6.154, 19.326], [4.44, 4.168, 22.476], [7.596, 0.931, 17.907], [2.642, 4.276, 14.705], [5.728, 2.422, 22.85], [3.087, 4.776, 16.703], [0.444, 4.17, 20.899], [9.689, 7.673, 22.471], [4.662, 6.343, 16.498], [10.077, 5.529, 16.433], [3.289, 2.416, 22.905], [7.356, 9.446, 19.042], [5.932, 4.901, 16.696], [0.48, 9.424, 22.833], [0.586, 0.881, 16.488], [1.857, 9.42, 21.366], [0.446, 7.668, 20.888], [2.973, 0.673, 21.08], [3.29, 9.418, 22.891], [7.255, 5.685, 19.267], [0.608, 0.57, 18.408], [5.991, 4.027, 18.461], [10.115, 9.274, 17.966], [8.539, 5.928, 22.904], [9.692, 0.674, 22.474], [5.699, 0.68, 20.891], [1.853, 2.42, 21.379], [6.626, 1.196, 14.374], [5.728, 9.421, 22.838], [1.971, 2.084, 19.198], [7.105, 5.922, 21.375], [2.651, 4.272, 18.545], [8.22, 4.173, 21.096], [3.797, 2.738, 14.854], [3.29, 5.923, 22.902], [7.955, 7.374, 18.501], [7.107, 9.424, 21.374], [8.564, 0.554, 16.175], [8.361, 8.472, 14.793], [0.98, 7.711, 18.286], [0.559, 7.338, 16.386], [4.437, 7.667, 22.465], [1.852, 5.917, 21.378], [8.541, 9.423, 22.902], [4.922, 1.42, 15.72], [0.479, 5.924, 22.85], [7.104, 2.424, 21.381], [9.811, 6.478, 18.55], [3.576, 0.851, 17.12], [8.896, 3.9, 17.057], [7.072, 5.936, 13.771], [7.309, 2.622, 19.292], [1.904, 9.501, 19.223], [4.628, 9.558, 19.088], [0.709, 4.091, 15.333], [8.541, 2.422, 22.909], [5.728, 5.921, 22.842], [0.48, 2.42, 22.852], [2.969, 4.169, 21.093], [7.796, 4.113, 12.144], [7.747, 1.974, 12.914], [9.48, 3.763, 18.969], [5.234, 6.68, 13.356], [6.773, 9.737, 15.029], [5.826, 7.633, 17.96], [0.699, 4.239, 18.049], [9.758, 2.493, 15.81], [5.14, 0.381, 11.961], [2.714, 4.254, 12.633], [5.895, 9.239, 18.16], [4.845, 8.446, 12.699], [4.472, 5.561, 18.772], [8.284, 4.704, 13.684], [3.859, 5.964, 14.61], [6.206, 2.212, 17.14], [10.051, 9.518, 15.778], [9.497, 1.703, 18.594], [6.179, 10.16, 16.895]]}, "structure_after_r2SCAN": {"cell_angstrom": [10.5, 10.5, 28.0], "elements": "Si Si O O O O O Si O O Si O O O Si O O O Si O O Si Si O O O O Si O O O O Si O Si O Si O Si O O O O O Si O Si Si Si O O Si Si O O O O O O Si O O O O O Si O Si Si O Si O O O O Hf O Hf Hf Hf O O O O O O Hf Hf Hf O O O Hf Hf Hf O O O O O Hf O O O O Hf Hf O O Hf O Hf O O O Hf Hf O O O Hf Hf O O Hf O Hf Hf O Hf O Hf O O O O O O O O O O O O O Sc Sc Sc Sc O O Sc O O Be O O Be O O Sc O O", "tags": "0001110101000000110010010001101100011110110111111000000001011011000101102221221221121121121221121121222211112222121212121211112221221111111122221111111111111111111", "positions_angstrom": [[7.484, 8.54, 6.055], [7.099, 0.85, 6.043], [1.597, 6.34, 5.712], [3.397, 7.654, 17.15], [5.347, 4.8, 11.861], [0.537, 10.159, 11.29], [4.735, 9.194, 8.721], [1.394, 9.602, 12.559], [6.748, 2.186, 5.177], [8.423, 0.171, 11.9], [2.865, 2.581, 6.18], [6.34, 3.605, 7.288], [8.898, 7.745, 6.102], [1.711, 3.65, 5.743], [1.023, 4.974, 6.354], [5.766, 0.5, 6.943], [3.595, 6.471, 11.263], [9.822, 2.022, 11.085], [5.43, 6.338, 5.818], [4.28, 2.982, 5.54], [6.417, 2.493, 10.971], [6.027, 9.98, 8.194], [9.657, 0.68, 7.874], [9.01, 3.17, 14.024], [5.428, 6.012, 7.434], [2.886, 7.628, 7.669], [1.308, 4.886, 7.956], [3.752, 4.85, 11.347], [1.246, 6.392, 10.257], [9.919, 5.189, 6.162], [6.472, 0.374, 9.467], [6.291, 7.572, 14.934], [6.574, 5.019, 8.07], [10.076, 2.051, 8.668], [5.82, 3.424, 5.747], [1.659, 2.68, 10.047], [5.543, 1.18, 10.525], [4.849, 10.173, 14.378], [2.267, 7.383, 11.005], [6.456, 7.503, 5.389], [4.123, 1.596, 9.887], [10.126, 4.476, 9.778], [7.07, 8.876, 7.603], [1.614, 7.98, 12.336], [6.642, 4.108, 11.103], [6.64, 4.803, 9.649], [8.019, 6.962, 14.686], [4.444, 9.914, 12.827], [9.628, 0.324, 10.864], [3.097, 2.569, 7.779], [2.08, 8.963, 5.583], [1.762, 10.338, 6.414], [2.645, 7.499, 6.065], [8.332, 1.097, 7.063], [2.472, 10.2, 7.857], [7.482, 9.965, 5.243], [10.321, 6.966, 8.113], [2.613, 8.636, 10.055], [4.007, 6.961, 5.375], [0.456, 5.718, 9.062], [2.887, 10.234, 12.551], [2.395, 1.121, 5.659], [9.415, 10.321, 9.269], [3.735, 4.173, 9.874], [0.201, 0.15, 6.743], [9.241, 6.435, 6.992], [7.943, 5.784, 7.683], [0.062, 2.897, 9.918], [3.154, 8.936, 8.591], [0.638, 9.914, 13.905], [3.115, 2.746, 9.372], [5.884, 4.93, 5.091], [5.991, 4.218, 20.57], [5.993, 7.719, 20.563], [8.519, 0.725, 20.764], [4.363, 7.629, 18.845], [8.516, 7.723, 20.761], [4.734, 0.718, 22.147], [4.128, 1.01, 18.691], [9.984, 4.221, 22.159], [3.264, 7.715, 20.754], [8.406, 6.818, 16.337], [4.601, 2.989, 18.579], [0.744, 0.731, 20.566], [9.389, 5.86, 14.37], [2.338, 6.204, 19.007], [4.736, 4.216, 22.152], [7.864, 0.988, 17.612], [2.878, 4.304, 14.489], [6.024, 2.47, 22.527], [3.358, 4.831, 16.442], [0.74, 4.219, 20.576], [9.985, 7.722, 22.148], [4.926, 6.388, 16.21], [10.328, 5.593, 16.143], [3.585, 2.464, 22.582], [7.636, 9.497, 18.741], [6.206, 4.95, 16.369], [0.776, 9.473, 22.51], [0.874, 0.932, 16.229], [2.153, 9.469, 21.043], [0.742, 7.717, 20.565], [3.268, 0.722, 20.756], [3.586, 9.466, 22.568], [7.554, 5.726, 18.948], [0.892, 0.628, 18.132], [6.275, 4.088, 18.141], [10.38, 9.327, 17.708], [8.835, 5.976, 22.58], [9.988, 0.722, 22.15], [5.995, 0.729, 20.568], [2.149, 2.469, 21.056], [6.823, 1.239, 14.142], [6.024, 9.47, 22.514], [2.264, 2.133, 18.896], [7.401, 5.971, 21.052], [2.918, 4.314, 18.266], [8.516, 4.222, 20.773], [4.025, 2.762, 14.583], [3.586, 5.971, 22.578], [8.229, 7.435, 18.197], [7.403, 9.473, 21.051], [8.833, 0.626, 15.894], [8.605, 8.526, 14.494], [1.258, 7.76, 17.98], [0.815, 7.409, 16.087], [4.733, 7.716, 22.142], [2.148, 5.966, 21.055], [8.837, 9.472, 22.579], [5.155, 1.447, 15.45], [0.775, 5.973, 22.526], [7.4, 2.472, 21.058], [10.087, 6.519, 18.234], [3.808, 0.881, 16.844], [9.14, 4.002, 16.791], [7.328, 6.007, 13.479], [7.596, 2.68, 18.981], [2.199, 9.53, 18.916], [4.928, 9.614, 18.771], [0.955, 4.133, 15.095], [8.837, 2.471, 22.586], [6.024, 5.97, 22.519], [0.776, 2.468, 22.529], [3.265, 4.218, 20.77], [7.948, 4.105, 12.003], [8.01, 2.004, 12.743], [9.747, 3.85, 18.679], [5.469, 6.724, 13.111], [6.996, 9.768, 14.707], [6.115, 7.687, 17.654], [0.975, 4.266, 17.754], [10.059, 2.539, 15.599], [5.287, 0.438, 11.892], [2.779, 4.263, 12.442], [6.191, 9.285, 17.852], [4.995, 8.467, 12.442], [4.766, 5.622, 18.468], [8.523, 4.728, 13.473], [4.103, 5.986, 14.337], [6.446, 2.242, 16.862], [10.256, 9.576, 15.554], [9.784, 1.778, 18.255], [6.466, 10.203, 16.599]]}, "run_times": ["melt and quench of 2 cells with the learned potential PET-MAD, 64 runs (163 atoms): 2,626 to 5,977 s each on 4 vCPUs (AMD EPYC, Intel Xeon).", "r²SCAN relaxation, 128 runs (163 atoms): 97 to 1,027 s each on 16 vCPUs (AMD EPYC, Intel Xeon).", "HSE06 single point, 4 runs (163 atoms): 608 to 987 s each on 16 vCPUs (AMD EPYC, Intel Xeon)."]}